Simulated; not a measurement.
{"formula": "Cs3Cd2PaO6", "space_group": "P-3m1", "property": "effective masses", "method": {"name": "r²SCAN without spin–orbit coupling or phonons, as the bare bands' conductivity masses, averaged over each edge's carriers at 300 K", "program": "The DFT code and BoltzTraP2 26.3.1", "known_error": "We have no test on f bands, whose masses depend strongly on the functional."}, "notes": ["A carrier's mass is the harmonic mean over directions.", "The distance to the next band is the least at one k-point, among the states within 0.1 eV of the edge.", "In reality an actinide's 5f bands are much changed by spin–orbit coupling and by correlation, which are left out, so the figures for any edge that is made of them are only a rough guide.", "The remaining notes are on the crystal's structure and ground state.", "Few compounds of Pa have been made, so a missing competing phase is likelier than usual.", "Where empty 5f levels set the gap, that in r²SCAN can be far narrower than a hybrid functional's, and we haven't tested it against measurement."], "values": {"electron_mass_mₑ": 1.1, "electron_masses_by_direction_mₑ": {"in the ab plane": 0.88, "along c": 2.0}, "electron_density_of_states_mass_mₑ": 1.0, "effective_density_of_conduction_states_at_300_K_per_cm3": 2.7e+19, "conduction_bottom_at": "Γ", "distance_to_the_next_conduction_band_eV": 1.36, "hole_mass_mₑ": 1.8, "hole_masses_by_direction_mₑ": {"in the ab plane": 1.4, "along c": 6.4}, "hole_density_of_states_mass_mₑ": 3.1, "effective_density_of_valence_states_at_300_K_per_cm3": 1.4e+20, "valence_top_at": "K", "distance_to_the_next_valence_band_eV": 0.38}, "structure": {"cell": {"a": 6.562, "c": 7.713}, "sites": [["Cs", "1a", 0, 0, 0], ["Cs", "2d", "1/3", "2/3", 0.2672], ["Cd", "2d", "1/3", "2/3", 0.6979], ["Pa", "1b", 0, 0, 0.5], ["O", "6i", 0.1514, 0.8486, 0.6744]], "relaxed_in": "r²SCAN", "starting_structure": "a calculated one from the Alexandria database"}, "ground_state": {"method": "r²SCAN", "program": "dft", "energy_above_hull_meV_per_atom": 76, "magnetic_order": "none"}, "run_times": {"this_property": ["r²SCAN single point with band energies, 2 runs (12 atoms, 36 k-points): 20 s (bands at 58 k-points) and 23 s (bands at 31 k-points) on 4 vCPUs (Intel Xeon).", "r²SCAN single point with band energies, 3 runs (12 atoms, 36 k-points): from 12 s (bands at 320 k-points) to 23 s (bands at 188 k-points) on 16 vCPUs, summing to 54 s.", "BoltzTraP2, band interpolation and Boltzmann transport (12 atoms, 4 bands, 237 irreducible k-points): 3 s on 4 vCPUs (AMD EPYC).", "Together these used 17 vCPU-minutes."]}}